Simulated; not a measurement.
{"formula": "PTeS3", "space_group": "P2_1/c", "property": "relaxed structure and formation energy", "method": {"name": "r²SCAN+rVV10", "program": "dft", "known_error": "On layered crystals in our tests, it missed measured formation enthalpies by 0.08 eV per atom and volumes by 1.9% on average. Its competing phases and elements may have used any of our builds. Put on one zero, their energies agreed within 0.13 meV per atom in nine of ten, but about one magnetic run in fifty ended in another state."}, "notes": ["The values with spin–orbit coupling rest on a further run, with no atom moved. All the others leave it out.", "The hull is built from a list of measured and predicted phases of these elements, in the same method. Most of those were relaxed by a learned potential and then loosely by DFT, which in a few left the potential's cell as it was.", "A label such as S1 counts that element's sites, in the structure's order.", "Our list of phases has no other structure of this formula, so none was compared.", "Without spin–orbit coupling, a narrow gap in r²SCAN+rVV10 of a compound of Sb, Te, Hg or Tl can be too wide as well as too narrow."], "caution": "Some of these results are doubtful; see the notes after them.", "structure": {"cell": {"a": 6.258, "b": 9.948, "c": 10.019, "beta": 121.78}, "sites": [["P", "4e", 0.0583, 0.0852, 0.4537], ["Te", "4e", 0.2136, 0.1394, 0.178], ["S", "4e", 0.0749, 0.512, 0.2726], ["S", "4e", 0.1466, 0.7513, 0.053], ["S", "4e", 0.4213, 0.1214, 0.5919]], "relaxed_in": "r²SCAN+rVV10", "before_relaxation": {"source": "a calculated one from the Alexandria database", "space_group": "P2_1/c", "cell": {"a": 6.89, "b": 10.921, "c": 9.895, "beta": 122.13}, "sites": [["P", "4e", 0.0568, 0.0821, 0.4582], ["Te", "4e", 0.2093, 0.1826, 0.2013], ["S", "4e", 0.0437, 0.5297, 0.2708], ["S", "4e", 0.1299, 0.7331, 0.0439], ["S", "4e", 0.3897, 0.114, 0.6087]]}}, "values": {"formation_energy_eV_per_atom": -0.087, "energy_above_hull_meV_per_atom": 65, "cohesive_energy_eV_per_atom": 3.14, "band_gap_eV": 1.16, "gap_is_direct": false, "least_direct_gap_eV": 1.3, "density_g_per_cm3": 3.19, "volume_Å3_per_atom": 26.51, "magnetic_order": "none", "formation_energy_with_spin_orbit_eV_per_atom": -0.089, "band_gap_with_spin_orbit_eV": 1.19, "least_direct_gap_with_spin_orbit_eV": 1.3, "dimensions_of_bonding": 2, "is_polar": false, "nearest_neighbours_Å": {"P–S": 1.97, "Te–S": 2.46}, "neighbours": {"P": "3 S (1 at 1.97, 1 at 2.07 and 1 at 2.09 Å) and 1 P at 2.23 Å", "Te": "2 S at 2.46 and 2.47 Å (91° apart)", "S1": "1 P at 2.09 Å and 1 Te at 2.46 Å (P–S–Te 97°)", "S2": "1 P at 2.07 Å and 1 Te at 2.47 Å (P–S–Te 94°)", "S3": "1 P at 1.97 Å"}, "lowest_mixture_of_other_formulas": [{"formula": "P2TeS6", "space_group": "R3", "share_of_atoms": 0.9, "formation_energy_eV_per_atom": -0.169, "structure_is_by_analogy": true}, {"formula": "Te", "share_of_atoms": 0.1}], "energy_above_that_mixture_meV_per_atom": 65}, "notes_on_the_results": {"notes": ["DFT reaches this structure both by itself and after a learned potential has taken the relaxation's first steps. No distortion of lower symmetry was looked for, except any that an order of spins or orbitals brings, so the crystal may be unstable against one.", "The crystal's relaxation moved far from the starting structure.", "The strongest bonds, judged by their lengths, form layers, and the shortest contact between those is S–S at 3.38 Å.", "The formation energy is relative to black P (measured enthalpies usually start from red P or else from white P, which lies higher), trigonal Te and orthorhombic S₈.", "No moments survive from a start with parallel spins.", "The band gap is indirect, from the zone-boundary point k = (0.5, 0, 0) to a point near k = (0.08, 0, −0.06). The least direct gap lies at the zone-boundary point k = (0.5, 0, 0). Here k is in the reciprocal axes of the conventional cell."]}, "run_times": {"relaxation_and_ground_state": ["The learned potential PET-MAD, first guess at the structure, which DFT may not use (20 atoms): 13 s on 4 vCPUs (Intel Xeon).", "r²SCAN+rVV10 single point, 2 runs (20 atoms, 20 k-points, spin-polarised): 9 to 10 s each on 16 vCPUs (AMD EPYC).", "r²SCAN+rVV10 single point (20 atoms, 12 k-points): 11 s on 4 vCPUs (AMD EPYC).", "r²SCAN+rVV10 relaxation, 4 runs (20 atoms): from 13 s (12 k-points, 8 steps) to 21 s (20 k-points, 13 steps) on 16 vCPUs (AMD EPYC), summing to 66 s.", "r²SCAN+rVV10 single point with band energies, 3 runs (20 atoms, 20 k-points): from 7 s (bands at 21 k-points) to 13 s (bands at 56 k-points) on 16 vCPUs (AMD EPYC), summing to 31 s.", "r²SCAN+rVV10+SOC single point with band energies (20 atoms, 12 k-points, bands at 14 k-points): 17 s on 16 vCPUs (AMD EPYC).", "Together these used 37 vCPU-minutes."]}}